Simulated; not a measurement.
{"formula": "Ni6CuB2", "space_group": "Immm", "property": "relaxed structure and formation energy", "method": {"name": "r²SCAN", "program": "dft", "known_error": "On alloys and other crystals with few anions or none in our tests, it missed measured formation enthalpies by 0.05 eV per atom and volumes by 1.5% on average. Its competing phases and elements may have used any of our builds. Put on one zero, their energies agreed within 0.13 meV per atom in nine of ten, but about one magnetic run in fifty ended in another state."}, "notes": ["A learned potential took the relaxation's first steps, and DFT finished it. No distortion of lower symmetry was looked for, except any that an order of spins or orbitals brings, so the crystal may be unstable against one.", "The hull is built from a list of measured and predicted phases of these elements, in the same method. Most of those were relaxed by a learned potential and then loosely by DFT, which in a few left the potential's cell as it was.", "In our tests the cohesive energies of 22 transition metals missed by 0.4 eV per atom on average, and a compound carries its elements' errors in proportion.", "The states at the Fermi level are averaged over about 0.1 eV.", "A label such as Ni1 counts that element's sites, in the structure's order.", "The formation energy is relative to ferromagnetic fcc Ni, fcc Cu and α-rhombohedral B.", "Our list of phases has no other structure of this formula, so none was compared."], "values": {"formation_energy_eV_per_atom": -0.144, "energy_above_hull_meV_per_atom": 71, "cohesive_energy_eV_per_atom": 5.05, "band_gap_eV": 0.0, "states_at_fermi_level_per_eV_per_atom": 0.49, "unenhanced_sommerfeld_coefficient_mJ_per_K2_per_mol_of_atoms": 1.15, "density_g_per_cm3": 8.58, "volume_Å3_per_atom": 9.41, "magnetic_order": "none", "dimensions_of_bonding": 3, "is_polar": false, "nearest_neighbours_Å": {"B–B": 1.84, "Ni–B": 2.0, "Cu–B": 2.3, "Ni–Cu": 2.32}, "neighbours": {"Ni1": "2 B at 2.02 and 2.22 Å, 2 Cu at 2.32 and 2.40 Å and 8 Ni at 2.42 to 2.68 Å", "Ni2": "3 B (1 at 2.00 and 2 at 2.15 Å), 1 Cu at 2.40 Å and 10 Ni at 2.42 to 2.77 Å", "Ni3": "3 B (2 at 2.09 and 1 at 2.19 Å), 2 Cu at 2.35 and 2.50 Å and 10 Ni at 2.45 to 2.77 Å", "Cu1": "2 B at 2.30 Å and 8 Ni (4 at 2.32 and 4 at 2.35 Å)", "Cu2": "12 Ni (8 at 2.40 and 4 at 2.50 Å) [icosahedron]", "B1": "8 Ni (2 at 2.02, 4 at 2.15 and 2 at 2.19 Å), 1 B at 2.22 Å and 1 Cu at 2.30 Å", "B2": "1 B at 1.84 Å and 8 Ni (2 at 2.00, 4 at 2.09 and 2 at 2.22 Å)"}, "shortest_distances_of_other_pairs_Å": {"Cu–Cu": 3.75}, "lowest_mixture_of_other_formulas": [{"formula": "Ni3B", "space_group": "Pnma", "share_of_atoms": 0.889, "formation_energy_eV_per_atom": -0.241, "structure_is_from": "the Materials Project"}, {"formula": "Cu", "share_of_atoms": 0.111}], "energy_above_that_mixture_meV_per_atom": 71}, "structure": {"cell": {"a": 6.615, "b": 6.824, "c": 7.503}, "sites": [["Ni", "8l", 0, 0.2104, 0.2431], ["Ni", "8m", 0.3046, 0, 0.3251], ["Ni", "8n", 0.2952, 0.1915, 0], ["Cu", "2a", 0, 0, 0], ["Cu", "2c", 0.5, 0.5, 0], ["B", "4g", 0, 0.3376, 0], ["B", "4j", 0.5, 0, 0.1223]], "relaxed_in": "r²SCAN", "before_relaxation": {"source": "a calculated one from the Alexandria database", "space_group": "Immm", "cell": {"a": 6.689, "b": 6.919, "c": 7.571}, "sites": [["Ni", "8l", 0, 0.211, 0.243], ["Ni", "8m", 0.3056, 0, 0.3259], ["Ni", "8n", 0.2952, 0.1911, 0], ["Cu", "2a", 0, 0, 0], ["Cu", "2c", 0.5, 0.5, 0], ["B", "4g", 0, 0.3354, 0], ["B", "4j", 0.5, 0, 0.1215]]}}, "notes_on_the_results": {"notes": ["No lower state came from starting with parallel or opposed spins."]}, "run_times": {"relaxation_and_ground_state": ["The learned potential PET-OMat, first guess at the structure, which DFT may not use (18 atoms): 7 s on 4 vCPUs (Intel Xeon).", "r²SCAN single point, 2 runs (18 atoms): 27 s (192 k-points, light settings) and 37 s (4×4×4 k-mesh, spin-polarised) on 4 vCPUs (Intel Xeon).", "r²SCAN single point, 9 runs: from 8 s (18 atoms, 8×8×8 k-mesh) to 40 s (36 atoms, 96 k-points, spin-polarised, light settings) on 16 vCPUs, summing to 3.1 min.", "r²SCAN relaxation (18 atoms, 6×6×6 k-mesh, 6 steps): 16 s on 16 vCPUs (Intel Xeon).", "r²SCAN single point with band energies (18 atoms, 256 k-points, bands at 244 k-points): 37 s on 16 vCPUs (Intel Xeon).", "Together these used 68 vCPU-minutes."]}}